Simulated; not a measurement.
{"formula": "MoTe2", "space_group": "P2_1/m", "property": "dilute substitutional solute", "of": {"solute": "Ru"}, "method": {"name": "r²SCAN+rVV10 supercell, relaxed in a fixed cell and corrected for its strain", "program": "dft", "known_error": "In pure non-magnetic metals, plain r²SCAN missed 22 measured heats of solution by 0.13 eV on average and up to 0.5, 32 changes of volume by 0.6 Å³ and up to 3.8, with transition metals' the worst, and 18 bindings with a vacancy by 0.07 eV and up to 0.2, and all three heats at saturation were 0.3 to 0.7 eV too high; no compound was checked."}, "notes": ["One atom of Ru took the place of one of Mo or Te in a supercell of 48 atoms that repeats every 9.4 Å, and the atoms were relaxed in the fixed cell. Each of six unlike sites was calculated.", "An element's sites are numbered in the order in which the structure lists them.", "The values leave out spin–orbit coupling."], "values": {"replaces": "Mo", "site": ["Mo", "2e", 0.1791, 0.25, 0.4929], "heat_of_solution_from_its_element_eV": -0.64, "chemical_potential_of_the_replaced_atom_for_that_heat_from_its_element_eV": -0.87, "heat_of_solution_at_saturation_eV": 0.6, "change_of_volume_Å3_per_solute_atom": 0.0}, "structure": {"cell": {"a": 6.321, "b": 3.493, "c": 14.178, "beta": 92.65}, "sites": [["Mo", "2e", 0.1791, 0.25, 0.4929], ["Mo", "2e", 0.6807, 0.25, 0.0074], ["Te", "2e", 0.0838, 0.25, 0.1022], ["Te", "2e", 0.4078, 0.25, 0.8549], ["Te", "2e", 0.5614, 0.25, 0.3976], ["Te", "2e", 0.9356, 0.25, 0.645]], "relaxed_in": "r²SCAN+rVV10", "starting_structure": "a calculated one from the Materials Project"}, "ground_state": {"method": "r²SCAN+rVV10", "program": "dft", "energy_above_hull_meV_per_atom": 15, "magnetic_order": "none"}, "notes_on_the_results": {"notes": ["Its heat of solution on Mo1 is −0.64 eV, counted from hcp Ru (space group P6_3/mmc), so dissolving it gives off heat. That is for the growth of the host that favours the solute most, with a chemical potential, counted from the element at 0 K, of −0.87 eV for Mo, in equilibrium with elemental Te. The heat would be −0.61 eV on Mo2, 3.06 eV on Te1, 3.06 eV on Te3, 3.54 eV on Te2 and 3.55 eV on Te4, in the growth that favours each. So those differences needn't be site preferences. The Ru prefers the site of Mo1 to that of Te1 by 3.99 eV where the host is grown poorest in Mo, and the site of Mo1 to that of Te1 by 3.11 eV where it is poorest in Te. At saturation the heat on Mo1 is 0.60 eV, with chemical potentials, counted from the elements at 0 K, of −0.65 eV for Ru and −0.29 eV for Mo, in equilibrium with solid RuTe₂ from the Materials Project. The higher the heat at saturation, the less dissolves.", "With the Ru on Mo1, relaxing moves the nearest atoms: 6 Te by between 0.19 Å inwards and 0.04 Å outwards; 2 Mo by 0.11 Å outwards on average. The Ru ends 0.23 Å off the site, and as nearest neighbours has 6 Te at 2.63 to 2.75 Å and 2 Mo at 2.90 to 3.11 Å. By the cell's stress and the host's bulk modulus, each atom of Ru would hardly change the crystal's volume, by 0.0 Å³. The Ru has next to no moment.", "On Mo2 the Ru would change the volume by +0.7 Å³, has next to no moment, and has 6 Te at 2.63 to 2.75 Å and 2 Mo at 2.89 to 3.11 Å. On Te1 it would change the volume by −0.5 Å³, ends 0.82 Å off the site, has next to no moment, and has 3 Mo at 2.58 to 2.61 Å and 2 Te at 2.77 Å. On Te3 it would change the volume by −1.0 Å³, ends 0.82 Å off the site, has next to no moment, and has 3 Mo at 2.60 Å and 2 Te at 2.78 Å. On Te2 it would change the volume by −7.1 Å³, has a moment of 1.76 μB, and has 3 Mo at 2.57 Å.", "No site between the atoms was calculated. Each cell was relaxed again after the Ru had been pushed 0.3 Å off its place, so that no symmetry could hold it. That lowered the cell's energy by 0.11 eV for the lone Ru on Mo1 and 0.11 eV for the lone Ru on Mo2, and the results above are for those forms. A lower form may still have been missed. Zero-point motion and the entropy of vibrations are left out.", "The remaining notes are on the crystal's structure and ground state.", "The crystal lies 15 meV per atom above another structure of this formula, a measured one (COD 9009147) in space group P6_3/mmc."]}, "run_times": {"this_property": ["Choice of a supercell: 3 s on 16 vCPUs (Intel Xeon).", "r²SCAN+rVV10 single point (12 atoms, 480 k-points): 21 s on 16 vCPUs (AMD EPYC).", "r²SCAN+rVV10 single point, 24 runs: from 19 s (12 atoms, 480 k-points) to 4.5 min (48 atoms, 120 k-points, spin-polarised) on 16 vCPUs (AMD EPYC), summing to 45 min.", "r²SCAN+rVV10 relaxation in a fixed cell, 22 runs (48 atoms, 16 k-points): from 45 s (5 steps) to 3.6 min (spin-polarised, 8 steps) on 16 vCPUs (AMD EPYC), summing to 38 min.", "Together these used 22 vCPU-hours.", "Its runs, timed or not, include those on the perfect crystal, but not any shared ones behind its elements' energies and its competing phases."]}}